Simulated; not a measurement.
{"formula": "KWCl6", "space_group": "C2/c", "property": "band gap", "method": {"name": "HSE06, without phonons or spin–orbit coupling", "program": "dft", "known_error": "In our one test on a magnet of a 4d or 5d metal HSE06's gap was about 2 eV wider than the measured one, and in 44 magnetic insulators of 3d metals it missed by 0.7 eV on average."}, "notes": ["Whether the gap is direct is judged in the zone of the magnetic cell, which is twice as large as the crystal's primitive cell and folds its bands.", "Spin–orbit coupling, which is left out, may change this gap.", "An atomic sphere holds only a third to three quarters of a 4d or 5d ion's spin.", "The remaining notes are on the crystal's structure and ground state.", "The magnetic orders were compared without spin–orbit coupling, which is strong on W, and can change which is lowest.", "r²SCAN+U+rVV10 can choose the wrong magnetic order, or give one to a crystal that really has none.", "A U can give moments to a compound with one d electron that really has none, as it does the metal SrVO₃, and VO₂, whose ions really pair."], "caution": "The crystal's structure or ground state is in some doubt; see the notes after the results.", "structure": {"cell": {"a": 11.515, "b": 6.183, "c": 11.706, "beta": 101.28}, "sites": [["K", "4e", 0, 0.082, 0.25], ["W", "4c", 0.25, 0.25, 0], ["Cl", "8f", 0.0771, 0.4017, 0.8957], ["Cl", "8f", 0.1454, 0.0644, 0.5298], ["Cl", "8f", 0.2094, 0.399, 0.1726]], "relaxed_in": "r²SCAN+U+rVV10 (U = 3 eV on W)", "starting_structure": "a calculated one from the Materials Project"}, "values": {"band_gap_eV": 1.38, "gap_type": "direct", "least_direct_gap_eV": 1.38, "band_gap_with_spin_orbit_eV": null, "sizes_of_the_largest_moments_within_atomic_spheres_μB": {"W": 0.6}}, "ground_state": {"method": "r²SCAN+U+rVV10", "program": "dft", "energy_above_hull_meV_per_atom": 0, "band_gap_eV": 1.4, "band_gap_with_spin_orbit_eV": 1.36, "magnetic_order": "antiferromagnetic"}, "notes_on_the_results": {"notes": ["HSE06 with spin–orbit coupling isn't set up here for magnets. The change that the coupling makes in r²SCAN+U+rVV10 would leave a gap of 1.34 eV, but what it does to this partly filled shell there needn't hold in HSE06.", "The remaining notes are on the crystal's structure and ground state.", "The gap in r²SCAN+U+rVV10 may be too narrow, but a U on Mo or W can also open a gap in a crystal that is really a metal."]}, "run_times": {"this_property": ["HSE06 single point with band energies, 2 runs (32 atoms, 12 k-points, bands at 6 k-points, spin-polarised): 47 to 49 s each on 32 vCPUs (AMD EPYC).", "PBEsol+U single point, 2 runs (32 atoms, 4 k-points, spin-polarised): 12 to 30 s each on 4 vCPUs (Intel Xeon).", "PBEsol+U search for the lowest filling of the orbitals (32 atoms, 4 k-points, spin-polarised, light settings): 4.8 min on 4 vCPUs (Intel Xeon).", "Together these used 73 vCPU-minutes."]}}